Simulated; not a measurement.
{"material": "amorphous As₃₁Sb₂₆S₂₅Se₁₈", "nominal_atomic_percent": {"As": 31.0, "S": 25.0, "Sb": 26.0, "Se": 18.0}, "how_its_cells_were_made": "A learned potential (a NEP) cooled 6 melts of about 100 atoms (starting temperature 1200 K) at 0.7 K/ps, under 0.3 GPa, and another, PET-MAD, annealed them. VASP, in r²SCAN+rVV10 without spin, then relaxed each glass's atoms and volume at 0 K. The melts were cooled under a load, which was chosen to bring six trial glasses near their measured densities. So fast a quench leaves more disorder than a real glass has, and the composition may really crystallise or unmix.", "cells": 6, "density": {"method": "The volume that VASP's r²SCAN+rVV10 gave after the learned potential's quench.", "known_error": "It was about 4% under the measured density in 32 chalcogenide glasses and films.", "g_per_cm3": 4.59}, "thermal_conductivity": {"method": "Calculated by the harmonic theory of Allen and Feldman, in r²SCAN+rVV10 without spin, by our plane-wave PAW DFT code. That relaxed each cell's atoms again at its volume, to 0.003 eV/Å, and found its force constants by perturbation theory, at 300 eV and Γ. They were interpolated to 4×4×4 wavevectors, with the long-ranged forces of the Born charges. Those forces are left out in cell 4, where the filled and empty levels at that k-point, which may be a defect's, lie within 0.5 eV, and the levels there are smeared by 0.05 eV. A mode's diffusivity sums its couplings to the others by the heat flux, and we gave that sum's delta function a Gaussian's standard deviation of 0.42 to 0.45 meV, which is four spacings of the lower half of the modes. The modes have Bose–Einstein statistics, and the structure is frozen at every temperature. Anharmonicity, the long free paths of sound waves, any electrons' heat and a film's interfaces are left out.", "known_error": "It usually reads low, and it failed its check on changes. For about 35 chalcogenide glasses and films at room temperature, it gave a median of about 0.75 of the measured value, and 0.6 to 1.15 for eight in ten. Most bulk selenides read about 0.7, as did Ge₂Sb₂Te₅, the best-measured film, while one laboratory's films and two Te-rich glasses mostly read high. It followed the changes among bulk Ge–Ga–Se glasses, but among like tellurides it did worse than assuming none. Other temperatures are unchecked, and many such glasses soften or crystallise below 600 K.", "numerical_tests": "In tests on about ten chalcogenide cells, another k-point moved the value at 300 K by up to 4%, and the recommended 500 eV by about 1% at most. Leaving out the Born charges' forces lowered it by 2 to 6%. VASP's force constants, with our own sum, gave 7% more in one cell. Twice the atoms moved GeSe₂'s by −1 ± 3%.", "cautions": ["Some of these results are doubtful; see the notes after them."], "at_300_k_w_per_m_k": 0.158, "its_standard_error_over_the_cells": 0.005, "by_cell_at_300_k_w_per_m_k": {"1": 0.15, "2": 0.15, "3": 0.175, "4": 0.146, "5": 0.171, "6": 0.154}, "thermal_diffusivity_at_300_k_mm2_per_s": 0.112, "by_temperature_w_per_m_k": {"100 K": 0.141, "150 K": 0.15, "200 K": 0.154, "250 K": 0.156, "300 K": 0.158, "400 K": 0.159, "500 K": 0.159, "600 K": 0.16}, "notes_on_the_results": {"cautions": ["In cells 1 and 5, some interpolated modes away from Γ are imaginary, and are left out."]}}, "minimum_thermal_conductivity": {"method": "Cahill and Pohl's formula, for comparison, with the speeds of sound from Voigt's averages of VASP's r²SCAN+rVV10 elastic constants. For those a learned potential proposed how the ions follow a strain.", "known_error": "It reads high. For about 35 chalcogenides, the value at 300 K was a median 1.3 times the measured one, and 1.1 to 2.1 for eight in ten. Such cells' Young's moduli average about 14% under the measured ones, so the speeds are probably a little low.", "longitudinal_and_transverse_speeds_km_per_s": [2.51, 1.38], "at_300_k_w_per_m_k": 0.31, "at_high_temperature_w_per_m_k": 0.32}, "thermodynamics": {"method": "Our harmonic sums over the same r²SCAN+rVV10 modes of our DFT code, at constant volume.", "known_error": "They weren't checked against measurements. They leave out anharmonicity, expansion, the glass transition and the configurational entropy.", "heat_capacity_j_per_g_k": {"100 K": 0.218, "150 K": 0.263, "200 K": 0.286, "250 K": 0.298, "300 K": 0.305, "400 K": 0.313, "500 K": 0.317, "600 K": 0.319}, "vibrational_entropy_at_300_k_j_per_k_and_mole_of_atoms": 39.7, "zero_point_energy_mev_per_atom": 28.2}, "vibrations": {"method": "Our sums over the same harmonic r²SCAN+rVV10 modes and Allen–Feldman diffusivities of our DFT code, with the cells pooled. A participation ratio is 1 where all atoms share a mode's energy equally.", "known_error": "They weren't checked against measurements. In four cells of various glasses, VASP's wavenumbers agreed within about 5 cm⁻¹ (root mean square). So small a cell describes the lowest band poorly, and overstates a localised mode's participation ratio.", "columns": ["per cent of the modes", "their mean diffusivity in mm²/s", "per cent of the conductivity at 300 K", "their mean participation ratio at Γ", "per cent of the infrared intensity at Γ, by the Born charges of cells 1, 2, 3, 5 and 6"], "by_wavenumber_per_cm": {"0 to 20": [2.0, 0.525, 10.0, 0.28, 0.4], "20 to 40": [7.6, 0.307, 21.9, 0.42, 1.3], "40 to 60": [9.9, 0.222, 20.6, 0.42, 1.9], "60 to 80": [9.9, 0.162, 15.0, 0.42, 2.9], "80 to 100": [9.1, 0.126, 10.6, 0.4, 3.6], "100 to 120": [7.7, 0.099, 7.0, 0.35, 4.2], "120 to 140": [6.5, 0.06, 3.6, 0.24, 5.2], "140 to 160": [4.3, 0.045, 1.8, 0.16, 6.8], "160 to 180": [4.2, 0.04, 1.5, 0.12, 7.6], "180 to 200": [6.0, 0.029, 1.5, 0.12, 8.2], "200 to 220": [6.4, 0.028, 1.6, 0.11, 7.4], "220 to 240": [6.1, 0.021, 1.1, 0.11, 5.5], "240 to 260": [5.2, 0.02, 0.9, 0.09, 8.1], "260 to 280": [3.2, 0.026, 0.7, 0.07, 8.9], "280 to 300": [2.9, 0.041, 1.0, 0.08, 10.4], "300 to 320": [3.5, 0.03, 0.8, 0.07, 7.7], "320 to 340": [2.9, 0.017, 0.4, 0.05, 5.2], "340 to 360": [1.7, 0.007, 0.1, 0.03, 3.0], "360 to 380": [0.7, 0.006, 0.0, 0.02, 1.8], "380 to 400": [0.1, 0.003, 0.0, 0.02, 0.1]}}, "dielectric_response": {"method": "Perturbation theory in r²SCAN+rVV10 by our DFT code, on one shifted k-point, with the ions' part from the harmonic modes at Γ. One soft mode can dominate that part in a cell, so these are medians over cells 1, 2, 3, 5 and 6.", "known_error": "These weren't checked against measurements, and defect levels in a quenched cell's gap can inflate them. In 99 chalcogenide cells the electronic constant was a median 6% above that of a method in VASP, and the static one 9%. In cells 2, 3 and 5, the program warned that the k-points may be too few for this response.", "electronic_dielectric_constant": 10.5, "static_dielectric_constant": 23.6, "mean_born_charges_e": {"As": 0.44, "S": -2.17, "Sb": 2.95, "Se": -1.72}}, "run_times": ["r²SCAN+rVV10 relaxation, perturbation theory with a field and Allen–Feldman sums in our DFT code, 5 runs (99 to 101 atoms): 740 to 928 s each on 16 vCPUs (AMD EPYC).", "r²SCAN+rVV10 relaxation, perturbation theory and Allen–Feldman sums in our DFT code (101 atoms): 656 s on 16 vCPUs (AMD EPYC)."]}